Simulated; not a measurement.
{"formula": "Ti4AgIn3", "space_group": "I4/mmm", "property": "magnetic moments under pressure", "method": {"name": "r²SCAN, from cells of slightly less and more volume with the shape and atoms relaxed, at 0 K", "program": "dft", "known_error": "In our tests of r²SCAN on three strongly magnetic metals, the net moment's fall with pressure was within 12% of the measured one in two of them, but three times too small in YFe₂, and in 29 crystals whose d ln m/d ln V was 1 or more, another meta-GGA found no magnetic order in half, and typically differed by a factor of two in the rest."}, "notes": ["The remaining notes are on the crystal's structure and ground state.", "r²SCAN can give a metal moments that are too large, or that the real one lacks, and can choose the wrong order."], "structure": {"cell": {"a": 4.162, "c": 17.341}, "sites": [["Ti", "8g", 0, 0.5, 0.1224], ["Ag", "2a", 0, 0, 0], ["In", "2b", 0, 0, 0.5], ["In", "4e", 0, 0, 0.2498]], "relaxed_in": "r²SCAN", "starting_structure": "a calculated one from the Alexandria database"}, "values": {"log_moment_slope_with_log_volume": 0.88, "hydrostatic_bulk_modulus_GPa": 102}, "ground_state": {"method": "r²SCAN", "program": "dft", "energy_above_hull_meV_per_atom": 0, "magnetic_order": "antiferromagnetic"}, "notes_on_the_results": {"notes": ["With 2% less and more volume (steps of 0.02 in ln V), and the shape and atoms relaxed, in the same magnetic order, the pressure changes by +2.14 and −1.95 GPa, which is a bulk modulus of 102 GPa. Each 1% of volume changes a by 0.33% and c by 0.35%.", "The integral of the spin density's size, which is 0.67 μB per atom, changes by −1.70% when squeezed and by +1.83% when stretched, so d ln m/d ln V is 0.88."]}, "run_times": {"this_property": ["r²SCAN relaxation in a fixed cell, 5 runs (8 atoms, 576 k-points, spin-polarised): from 12 s (1 step) to 28 s (3 steps) on 16 vCPUs (AMD EPYC), summing to 1.7 min."]}}